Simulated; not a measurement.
{"formula": "Ac2U2O7", "space_group": "Fd-3m", "property": "refractive index and optical absorption", "method": {"name": "r²SCAN+U by independent particles, moved to HSE06's gap, without excitons, local fields, phonons or spin–orbit coupling", "program": "dft", "known_error": "We have no test on magnets, and in our tests on 54 other crystals with direct gaps over 1.2 eV, it missed the refractive index measured below the gap by 3% on average."}, "notes": ["In a magnet one shift for all transitions is crude, and those within an ion's own shell, which colour many such crystals, are missing. Its magnetic order, with its orbitals, has less symmetry than the given structure, and so adds to any difference between polarisations. Domains, or warmth, would average that part out. With uranium, spin–orbit coupling could lower the edge by anything from almost nothing to about 1.2 eV, and no value from this spectrum is corrected for that. If p, d or f levels of uranium form a band edge, spin–orbit coupling mixes them, which can brighten a weak or forbidden transition, though not one that parity forbids, and can shrink the spread between polarisations. r²SCAN+U misplaces the f levels of uranium, so the transitions from or to them are unreliable.", "Spin–orbit coupling, which is left out, splits a partly filled f shell, and may change the gap and this spectrum markedly.", "The onsets share the error of HSE06's gap. We have no test on such magnets, and in our tests on four magnetic dioxides of actinides HSE06 missed the measured gap by 0.3 eV on average.", "The remaining notes are on the crystal's structure and ground state.", "The ground state's moments on uranium are the spins alone, without the orbital moments that spin–orbit coupling brings. The real moments on uranium, and their order, may be quite different, or they may vanish.", "In our tests on UO₂, CeO₂ and CeF₃, the gap in r²SCAN+U was about 1 to 3 eV too narrow (against the measured gaps in Chen and Kaltsoyannis, J. Phys. Chem. C 126, 11426, 2022; Lukens et al., Chemical Science, 2023; and Itoh et al., Journal of Luminescence, 2009).", "With spin–orbit coupling a gap in r²SCAN+U is usually too narrow, so it needn't be nearer the real one than the gap without.", "r²SCAN+U can choose the wrong magnetic order, or give one to a crystal that really has none."], "caution": "Some of these results are doubtful; see the notes after them.", "values": {"refractive_index_at_long_wavelengths": 2.08, "electronic_permittivity": 4.34, "refractive_index_at_589_nm": 2.23, "abbe_number": null, "onset_of_direct_absorption_at_1_per_μm_eV": 2.11, "onset_above_band_gap_eV": 0.4, "onset_of_direct_absorption_at_10_per_μm_eV": 5.53, "direct_absorption_at_589_nm_per_μm": 0.97, "efficiency_of_an_ideal_solar_cell_0.5_μm_thick_by_direct_absorption_percent": 17.9}, "structure": {"origin_choice": 2, "cell": {"a": 11.428}, "sites": [["Ac", "16c", 0, 0, 0], ["U", "16d", 0.5, 0.5, 0.5], ["O", "8a", 0.125, 0.125, 0.125], ["O", "48f", 0.4102, 0.125, 0.125]], "relaxed_in": "r²SCAN+U (U = 1 eV on uranium)", "starting_structure": "a calculated one from the Alexandria database"}, "ground_state": {"method": "r²SCAN+U", "program": "dft", "energy_above_hull_meV_per_atom": 0, "magnetic_order": "antiferromagnetic"}, "notes_on_the_results": {"notes": ["Every transition is moved up by 0.71 eV, which makes the least direct gap 1.71 eV, as in HSE06. That is also its band gap.", "The transition across r²SCAN+U's least direct gap, at Γ, is forbidden or nearly so: its Kane energy 2|p|²/m is under 0.01 eV. No transition at that point up to 3.0 eV higher has a mean Kane energy of 1 eV.", "Direct absorption that is under 1 per μm, but can still matter in a thick piece, begins at the least direct gap of 1.71 eV.", "Some polarisation reaches 1 per μm at 1.89 eV, and at 2.17 eV all of them do, a spread of 0.28 eV.", "Up to 9 eV, the mean ε₂, smoothed by 0.1 eV, has peaks of 0.90 at 2.6 eV, 0.61 at 3.7 eV and 3.7 at 6.7 eV.", "Light of 589 nm lies above the direct gap, so the index there is the real part of a complex one, which we haven't tested and which can change fast with the wavelength. The mean index doesn't rise from 656 nm to 486, where it is 2.19 and 2.16, so it has no Abbe number.", "Sunlight (AM1.5G) offers 22.1 mA/cm² above the band gap of 1.71 eV, of which a film 500 nm thick on a mirror, with no reflection at its front, absorbs 13.9. With only the radiative loss of a perfect absorber with that gap, a film's efficiency would be 17.9%.", "The order of its spins splits polarisations that the given structure makes alike, so the spread of the onsets is unsure, and the birefringence may owe something to that order.", "The remaining notes are on the crystal's structure and ground state.", "The lowest calculated mixture of competing phases rests on the fitted energy of U, with which that metal's compounds can be off by 1 eV for each of its atoms. Alloys and other metal-rich compounds of U are left out in r²SCAN+U, and one of them might lower the mixture.", "An order of the f orbitals strains the crystal by up to 0.2% and shifts atoms by up to 0.02 Å, which is averaged out in the structure that is given."]}, "run_times": {"this_property": ["HSE06 single point with band energies, 2 runs (22 atoms, 2×2×2 k-mesh, bands at 1 k-point, spin-polarised): 3.7 to 9.6 min each on 32 vCPUs (Intel Xeon).", "PBEsol+U single point, 2 runs (22 atoms, 2×2×2 k-mesh, spin-polarised): 66 to 68 s each on 4 vCPUs (Intel Xeon).", "PBEsol+U search for the lowest filling of the orbitals (22 atoms, 2×2×2 k-mesh, spin-polarised, light settings): 14 min on 4 vCPUs (Intel Xeon).", "r²SCAN+U single point with independent-particle optics, 2 runs (22 atoms, 5×5×5 k-mesh, spin-polarised): 64 s (1 k-point for the optics, 126 empty bands) and 39 min (172 empty bands, k·p interpolation between the k-points) on 16 vCPUs.", "Together these used 19 vCPU-hours."]}}